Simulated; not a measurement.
{"formula": "CrPd9Au2", "space_group": "P4/mmm", "property": "magnetic ground state among collinear orders", "method": {"name": "r²SCAN", "program": "dft", "known_error": "On metals of V to Ni other than oxides and halides in our tests, it told rightly whether a magnet has a net moment or is an antiferromagnet in 82 of 96, made strong magnets' net moments 14% too large on average, and gave moments to 13 of 22 that have no magnetic order. Its competing phases and elements may have used any of our builds. Put on one zero, their energies agreed within 0.13 meV per atom in nine of ten, but about one magnetic run in fifty ended in another state."}, "notes": ["The moments are spins alone, and a site's is that within a sphere whose radius is about 0.4 of its atom's shortest bond.", "The values with spin–orbit coupling rest on a further run, with no atom moved and the spins started along c. All the others leave it out.", "r²SCAN puts the magnetic metals Cr, Fe and Co too low in energy beside many of their compounds, so one that has been made can seem unstable, most of all where that element is among its competing phases.", "Plain r²SCAN's moments in the antiferromagnetic metals that we tested were about right where the measured ones are large, but 1 to 2 μB too high where those are about 2 μB or less. Plain r²SCAN also gives moments, small or large, to many metals that have no magnetic order."], "caution": "Some of these results are doubtful; see the notes after them.", "values": {"magnetic_order": "antiferromagnetic", "kind_of_order_is_decided_in_this_method": true, "net_moment_μB_per_formula_unit": 0.0, "site_moments_μB": {"Cr": [3.27, -3.27]}, "with_spin_orbit": {"sizes_of_spin_moments_μB": {"Cr": 3.26}}, "without_it_on_the_same_k_points": {"sizes_of_spin_moments_μB": {"Cr": 3.26}}, "list_of_orders": [{"order": "the ground state's order (spins opposed in all of the Cr–Cr pairs at 3.95 Å and none at 11.74 Å)", "energy_meV_per_magnetic_atom": -58}, {"order": "spins opposed in all of the Cr–Cr pairs at 3.95 Å and all at 11.74 Å", "energy_meV_per_magnetic_atom": -55}, {"order": "spins opposed in half of the Cr–Cr pairs at 3.95 Å and none at 11.74 Å", "energy_meV_per_magnetic_atom": -25}, {"order": "spins opposed in half of the Cr–Cr pairs at 3.95 Å and all at 11.74 Å", "energy_meV_per_magnetic_atom": -18.3}, {"order": "parallel spins", "energy_meV_per_magnetic_atom": 0}]}, "structure": {"cell": {"a": 3.94, "c": 11.801}, "sites": [["Cr", "1a", 0, 0, 0], ["Pd", "1c", 0.5, 0.5, 0], ["Pd", "2e", 0, 0.5, 0.5], ["Pd", "2h", 0.5, 0.5, 0.3289], ["Pd", "4i", 0, 0.5, 0.1594], ["Au", "2g", 0, 0, 0.3312]], "relaxed_in": "r²SCAN", "starting_structure": "a calculated one from the Alexandria database"}, "ground_state": {"method": "r²SCAN", "program": "dft", "energy_above_hull_meV_per_atom": 2}, "notes_on_the_results": {"notes": ["By their coarse meshes of k-points, the list's energies can be several meV off.", "Spins are opposed in all of the Cr–Cr pairs at 3.94 Å and in none at 5.57 Å. The spins form alternating (110) layers, 2.8 Å apart.", "This is the lowest state found from six collinear starts. The list's distances and energies, per Cr, are from rougher runs with fewer k-points, on the structure relaxed from parallel spins. With the two compared states relaxed and with the full k-points, this state lies 52 meV per Cr below parallel spins. The list leaves out further states, from +16.3 up."]}}